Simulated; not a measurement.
{"formula": "AgAuIn2O4", "space_group": "P-6m2", "property": "Mössbauer parameters", "of": {"nucleus": "197Au"}, "method": {"name": "r²SCAN", "program": "dft", "known_error": "Those of linear gold(I) were 11 to 38% too small, and those of square-planar gold(III) up to 1.9 mm/s off, most of all where the measured one is near zero."}, "notes": ["Spin–orbit coupling is left out, which can move the gradients at and beside Au and In. In our tests it moved some heavy elements' by next to nothing, and Bi's in Bi₂Se₃ by over half.", "The remaining notes are on the crystal's structure and ground state.", "r²SCAN puts Cu's and Ag's filled d levels too high, so such a compound's gap is typically 0.8 to 1.5 eV too narrow, and can close."], "structure": {"cell": {"a": 3.301, "c": 12.506}, "sites": [["Ag", "1a", 0, 0, 0], ["Au", "1d", "1/3", "2/3", 0.5], ["In", "2i", "2/3", "1/3", 0.2519], ["O", "2g", 0, 0, 0.1667], ["O", "2h", "1/3", "2/3", 0.336]], "relaxed_in": "r²SCAN", "starting_structure": "a calculated one from the Open Quantum Materials Database"}, "values": {"sites": {"Au": {"isomer_shift_mm_per_s": null, "quadrupole_splitting_mm_per_s": -2.96, "Vzz_1e21_V_per_m2": -27.9, "asymmetry": 0, "Vzz_axis": "along c (towards a neighbouring O)"}}}, "ground_state": {"method": "r²SCAN", "program": "dft", "energy_above_hull_meV_per_atom": 19, "magnetic_order": "none"}, "notes_on_the_results": {"notes": ["The parameters are for atoms at rest. Velocities are for the γ ray of 77.3 keV. The splitting has the sign of eQVzz, for the ground level's tabulated quadrupole moment Q of +547 mb (Stone, IAEA, INDC(NDS)-0833, 2021).", "At Au the isomer shift comes out as +0.13 mm/s.", "By Löwdin's projections in the DFT code, Au's d orbitals hold 9.58 electrons, and dxy + dx²−y² − (dxz + dyz)/2 − dz² is +0.36, with z along the axis of Vzz. These counts move charge from anions to cations, so they compare only between sites with like neighbours, and to about 0.03 electron. A positive imbalance makes Vzz more positive, but uneven p orbitals, which aren't counted, often outweigh it.", "The isomer shift is against a source in Pt, from the density at the nucleus by a straight line that is fitted to the measured shifts of 12 sites. It misses those by nearly a fifth of their range, so the shift isn't given as a value."]}, "run_times": {"this_property": ["r²SCAN single point with electric field gradients (8 atoms, 4,375 k-points): 74 s on 4 vCPUs (Intel Xeon).", "r²SCAN single point with electric field gradients on a coarser k-mesh as a check (8 atoms, 1,805 k-points): 33 s on 4 vCPUs (Intel Xeon).", "r²SCAN single point (8 atoms, 900 k-points): 20 s on 4 vCPUs (AMD EPYC).", "Together these used 8.5 vCPU-minutes."]}}